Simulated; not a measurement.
{"formula": "CrNi2Cu", "space_group": "P4/mmm", "property": "magnetic ground state among collinear orders", "method": {"name": "r²SCAN", "program": "dft", "known_error": "On metals of V to Ni other than oxides and halides in our tests, it told rightly whether a magnet has a net moment or is an antiferromagnet in 82 of 96, made strong magnets' net moments 14% too large on average, and gave moments to 13 of 22 that have no magnetic order. Its competing phases and elements may have used any of our builds. Put on one zero, their energies agreed within 0.13 meV per atom in nine of ten, but about one magnetic run in fifty ended in another state."}, "notes": ["The moments are spins alone, and a site's is that within a sphere whose radius is about 0.4 of its atom's shortest bond.", "r²SCAN puts the magnetic metals Cr, Fe and Co too low in energy beside many of their compounds, so one that has been made can seem unstable, most of all where that element is among its competing phases.", "Plain r²SCAN's moments in the antiferromagnetic metals that we tested were about right where the measured ones are large, but 1 to 2 μB too high where those are about 2 μB or less. Plain r²SCAN also gives moments, small or large, to many metals that have no magnetic order."], "caution": "Some of these results are doubtful; see the notes after them.", "values": {"magnetic_order": "antiferromagnetic", "kind_of_order_is_decided_in_this_method": true, "net_moment_μB_per_formula_unit": 0.0, "site_moments_μB": {"Cr": [2.46, -2.46]}, "list_of_orders": [{"order": "the ground state's order (spins opposed in all of the Cr–Cr pairs at 2.53 Å and all at 7.03 Å)", "energy_meV_per_magnetic_atom": -453}, {"order": "spins opposed in all of the Cr–Cr pairs at 2.53 Å and none at 7.03 Å", "energy_meV_per_magnetic_atom": -377}, {"order": "spins opposed in half of the Cr–Cr pairs at 2.53 Å and all at 7.03 Å", "energy_meV_per_magnetic_atom": -241}, {"order": "spins opposed in none of the Cr–Cr pairs at 2.53 Å and all at 7.03 Å (0.9 μB on Cr)", "energy_meV_per_magnetic_atom": -11.3}, {"order": "parallel spins (0.7 μB on Cr)", "energy_meV_per_magnetic_atom": 0}]}, "structure": {"cell": {"a": 2.527, "c": 7.029}, "sites": [["Cr", "1a", 0, 0, 0], ["Ni", "2h", 0.5, 0.5, 0.2534], ["Cu", "1b", 0, 0, 0.5]], "relaxed_in": "r²SCAN", "starting_structure": "a calculated one from the Alexandria database"}, "ground_state": {"method": "r²SCAN", "program": "dft", "energy_above_hull_meV_per_atom": 23}, "notes_on_the_results": {"notes": ["By their coarse meshes of k-points, the list's energies can be several meV off.", "Spins are opposed in all of the Cr–Cr pairs at 2.53 Å and in none at 3.57 Å. The spins form alternating (111) layers, 1.7 Å apart.", "This is the lowest state found from 21 collinear starts. The list's distances and energies, per Cr, are from rougher runs with fewer k-points, on one structure close to the final one. With the two compared states relaxed and with the full k-points, this state lies 370 meV per Cr below the state without moments."]}}